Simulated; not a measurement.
{"formula": "C12H36AgBiI12N4", "space_group": "P-1", "property": "refractive index and optical absorption", "method": {"name": "r²SCAN with spin–orbit coupling, by independent particles, with the shift that would give HSE06's gap without the coupling, and without excitons, local fields or phonons", "program": "dft", "known_error": "In our tests it missed 15 measured gaps of compounds of Tl, Pb or Bi by 0.4 eV on average, mostly too low, and eight refractive indices were 4% too high."}, "notes": ["Each transition is smeared by 0.1 eV, which limits how well an onset is placed.", "Local fields would lower the index and the absorption most for light polarised perpendicular to its layers. In our tests on four layered semiconductors, that index less the one within the layers was 0.2 to 0.6 too high, so a large birefringence may be half the real one, and a small one many times too small or of the wrong sign.", "The remaining notes are on the crystal's structure and ground state.", "r²SCAN+rVV10 puts Cu's and Ag's filled d levels too high, so such a compound's gap is typically 0.6 to 1.1 eV too narrow, and can close.", "With spin–orbit coupling a gap in r²SCAN+rVV10 is usually too narrow, so it needn't be nearer the real one than the gap without."], "caution": "Some of these results are doubtful; see the notes after them.", "structure": {"cell": {"a": 8.63, "b": 9.34, "c": 12.122, "alpha": 90.06, "beta": 95.14, "gamma": 90.77}, "sites": [["Ag", "1a", 0, 0, 0], ["Bi", "1e", 0.5, 0.5, 0], ["C", "2i", 0.0341, 0.5883, 0.3389], ["C", "2i", 0.0861, 0.4767, 0.259], ["C", "2i", 0.1762, 0.6601, 0.3985], ["C", "2i", 0.3209, 0.1666, 0.6331], ["C", "2i", 0.4142, 0.9967, 0.7812], ["C", "2i", 0.4533, 0.0716, 0.676], ["N", "2i", 0.0515, 0.5968, 0.8006], ["N", "2i", 0.4536, 0.0954, 0.1763], ["H", "2i", 0.0179, 0.6829, 0.8452], ["H", "2i", 0.0368, 0.4641, 0.6019], ["H", "2i", 0.038, 0.3317, 0.7063], ["H", "2i", 0.1117, 0.5275, 0.8545], ["H", "2i", 0.1269, 0.6344, 0.746], ["H", "2i", 0.1536, 0.5242, 0.1961], ["H", "2i", 0.1549, 0.3938, 0.3026], ["H", "2i", 0.2353, 0.7311, 0.3443], ["H", "2i", 0.2137, 0.1077, 0.6086], ["H", "2i", 0.2583, 0.5846, 0.4383], ["H", "2i", 0.2998, 0.2517, 0.6912], ["H", "2i", 0.3115, 0.9273, 0.7677], ["H", "2i", 0.3473, 0.0431, 0.1744], ["H", "2i", 0.3946, 0.0732, 0.8464], ["H", "2i", 0.4481, 0.186, 0.2244], ["H", "2i", 0.4406, 0.864, 0.3057], ["H", "2i", 0.4699, 0.1314, 0.098], ["H", "2i", 0.4767, -0.0079, 0.6135], ["I", "2i", 0.0502, 0.0234, 0.2235], ["I", "2i", 0.1124, 0.7958, 0.5318], ["I", "2i", 0.2029, 0.3081, 0.9766], ["I", "2i", 0.3006, 0.7687, 0.0286], ["I", "2i", 0.3808, 0.2762, 0.4855], ["I", "2i", 0.4591, 0.5419, 0.7471]], "relaxed_in": "r²SCAN+rVV10", "starting_structure": "a measured one from the Crystallography Open Database"}, "values": {"refractive_index_at_long_wavelengths": 2.09, "electronic_permittivity": 4.38, "refractive_index_at_589_nm": 2.44, "refractive_index_at_589_nm_by_polarisation": {"at 25° from c": 2.29, "at 35° from a": 2.44, "at 30° from b": 2.57}, "birefringence_at_long_wavelengths": 0.093, "birefringence_at_589_nm": 0.277, "abbe_number": null, "onset_of_direct_absorption_at_1_per_μm_eV": 2.07, "onset_above_band_gap_eV": 0.01, "onset_of_direct_absorption_at_10_per_μm_eV": 2.41, "direct_absorption_at_589_nm_per_μm": 2.3, "efficiency_of_an_ideal_solar_cell_0.5_μm_thick_by_direct_absorption_percent": 20.9}, "ground_state": {"method": "r²SCAN+rVV10", "program": "dft", "energy_above_hull_meV_per_atom": 63, "magnetic_order": "none"}, "notes_on_the_results": {"notes": ["Every transition is moved up by 0.45 eV, which without the coupling would make the least direct gap 2.92 eV, as in HSE06. The coupling narrows r²SCAN's least direct gap by 0.84 eV, to 1.62 eV, which the shift makes 2.07 eV. It narrows r²SCAN's band gap by 0.85 eV, and the same change turns the 2.92 eV in HSE06 into 2.06 eV.", "Some polarisation reaches 1 per μm at 2.07 eV, and at 2.44 eV all of them do, a spread of 0.36 eV. The first polarisation lies at 42° from b and the last nearly perpendicular to the ab plane, 88° apart.", "Up to 9 eV, the mean ε₂, smoothed by 0.1 eV, has peaks of 2.3 at 2.6 eV, 3.0 at 4.2 eV and 5.4 at 7.5 eV.", "Light of 589 nm lies above the direct gap, so the index there is the real part of a complex one, which we haven't tested and which can change fast with the wavelength. The mean index rises by 0.0019 from 656 to 486 nm, for an Abbe number of 748.4, which doesn't count, since the crystal absorbs at or near those wavelengths.", "Sunlight (AM1.5G) offers 13.2 mA/cm² above the band gap of 2.06 eV, of which a film 500 nm thick on a mirror, with no reflection at its front, absorbs 12.9. With only the radiative loss of a perfect absorber with that gap, a film's efficiency would be 20.9%.", "Without the coupling, by the same functional and shift, absorption would reach 1 per μm at 2.92 eV, which is at its band gap of 2.92 eV; the spread between polarisations would be 0.47 eV; the index at 589 nm would be 2.19; the Abbe number would be 8.0; a film's efficiency would be 5.6%.", "The remaining notes are on the crystal's structure and ground state.", "The ground state's band edges weren't searched for again with spin–orbit coupling, so its gap with that may be too wide."]}, "run_times": {"this_property": ["r²SCAN single point, 2 runs (66 atoms): 13 s (12 k-points) and 28 s (40 k-points) on 16 vCPUs (AMD EPYC).", "r²SCAN single point with band energies, 2 runs (66 atoms, 12 k-points): 17 s (bands at 15 k-points) and 46 s (bands at 67 k-points) on 16 vCPUs (AMD EPYC).", "HSE06 single point with band energies (66 atoms, 6 k-points, bands at 7 k-points): 55 s on 32 vCPUs (AMD EPYC).", "r²SCAN+SOC single point with band energies (66 atoms, 12 k-points, with a search for the band edges over many further k-points): 54 s on 16 vCPUs (AMD EPYC).", "r²SCAN+SOC single point with independent-particle optics (66 atoms, 8 k-points, 64-point k-mesh for the optics, 748 bands): 9.6 min on 16 vCPUs (AMD EPYC).", "r²SCAN single point with independent-particle optics, 2 runs (66 atoms, 374 bands): 61 s (8 k-points, 64-point k-mesh for the optics) and 90 s (24 k-points, 12-point k-mesh for the optics, k·p interpolation between the k-points) on 16 vCPUs (AMD EPYC).", "Together these used 4.4 vCPU-hours."]}}